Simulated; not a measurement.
{"formula": "SrN2", "space_group": "I4/mmm", "property": "vacancy", "of": {"defect": "Sr vacancy", "charge": 0}, "method": {"name": "r²SCAN supercell, relaxed in a fixed cell", "program": "dft", "known_error": "In 25 pure metals the vacancy's energy was 0.3 eV from the measured one on average and up to 1.1 eV off; no alloy or metallic compound was checked, and of magnetic compounds only two oxides, whose O vacancies were 0.3 and 0.9 eV too high."}, "notes": ["It is in an antiferromagnetic supercell of 48 atoms that repeats every 9.9 Å.", "In the compound the chemical potential of Sr is at most its element's, and wherever it is lower, the vacancy costs less by as much.", "The remaining notes are on the crystal's structure and ground state.", "The measured crystal that matches it was made under high pressure, and may be only metastable at normal pressure.", "r²SCAN makes azides too stable beside N₂. So an azide can seem stable though the real one would release energy by giving off N₂."], "caution": "The crystal's structure or ground state is in some doubt; see the notes after the results.", "values": {"formation_energy_with_its_atom_put_in_its_element_eV": 3.49, "the_same_with_no_atom_moved_eV": 3.88, "element_as": "fcc Sr (space group Fm-3m, ferromagnetic in r²SCAN, unlike the real metal; the moments lower that metal by about 8 meV per Sr atom)", "change_of_net_moment_muB": 0.9}, "structure": {"cell": {"a": 3.832, "c": 6.302}, "sites": [["Sr", "2a", 0, 0, 0], ["N", "4e", 0, 0, 0.4001]], "relaxed_in": "r²SCAN", "starting_structure": "a measured one from the Crystallography Open Database"}, "ground_state": {"method": "r²SCAN", "program": "dft", "energy_above_hull_meV_per_atom": 0, "magnetic_order": "antiferromagnetic"}, "notes_on_the_results": {"notes": ["Relaxing moves the nearest atoms: 10 N by 0.06 Å outwards.", "A learned potential (PET-OMat) gave DFT its first guess, and found no other low minimum by pushing the atoms around this vacancy.", "The remaining notes are on the crystal's structure and ground state.", "Only some starts reach its moments, and DFT often gives such a metal moments that the real one lacks, so this one's may not be real.", "The ground state's bands, in r²SCAN, touch or overlap only slightly, and that functional can close a real gap."]}, "run_times": {"this_property": ["The learned potential PET-OMat, relaxations of a supercell with a vacancy (47 atoms, 1 defect position): 69 s on 16 vCPUs (AMD EPYC).", "r²SCAN relaxation in a fixed cell, 2 runs (3×3×3 k-mesh, spin-polarised, 5 steps): 21 s (47 atoms) and 22 s (48 atoms) on 16 vCPUs (AMD EPYC).", "r²SCAN single point, 2 runs (6 atoms, spin-polarised): 9 s (216 k-points) and 17 s (1,536 k-points) on 4 vCPUs (Intel Xeon).", "r²SCAN single point, 2 runs (47 atoms, spin-polarised): 18 s (3×3×3 k-mesh) and 59 s (192 k-points) on 16 vCPUs (AMD EPYC).", "Together these used 52 vCPU-minutes.", "Its runs, timed or not, include those on the perfect crystal, but not any shared ones behind its element's energy."]}}